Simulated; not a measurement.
{"formula": "CaAuP", "space_group": "P6_3/mmc", "property": "plasma frequency and Fermi velocity", "method": {"name": "r²SCAN", "program": "The DFT code and BoltzTraP2 26.3.1", "known_error": "In our tests on 28 metals, its plasma frequencies missed the measured ones by 13% in the median and were mostly too high, most of all in the magnets Fe and FeSn, at 1.7 and 2.6 times the measured."}, "caution": "Some of these results are doubtful; see the notes after them.", "values": {"plasma_frequency_eV": null, "rms_fermi_velocity_1e5_m_per_s": null, "resistivity_times_mean_free_path_1e-16_ohm_m2": null}, "structure": {"cell": {"a": 4.263, "c": 7.93}, "sites": [["Ca", "2a", 0, 0, 0], ["Au", "2c", "1/3", "2/3", 0.25], ["P", "2d", "1/3", "2/3", 0.75]], "relaxed_in": "r²SCAN", "starting_structure": "a measured one from the Crystallography Open Database"}, "ground_state": {"method": "r²SCAN", "program": "dft", "energy_above_hull_meV_per_atom": 0, "magnetic_order": "none"}, "notes_on_the_results": {"notes": ["BoltzTraP2 interpolated the bands from 2112 irreducible k-points. The sums over the Fermi surface are at 300 K, without spin–orbit coupling. The plasma frequency is Drude's, unscreened. All electrons are taken to have one mean free path λ, which isn't calculated. Correlations that make electrons heavier are left out. The figures below failed a check, so they are only a guide, and aren't given as values.", "The plasma frequency is 1.43 eV in the ab plane and 0.49 along c, with a root mean square of 1.20. The root-mean-square velocity is 5.01 × 10⁵ m/s.", "The resistivity times λ is 169 × 10⁻¹⁶ Ω m² in the ab plane and 567 along c, with a harmonic mean of 221.", "These figures aren't settled: between the two densest k-meshes that were used, the lowest, the middle and the highest plasma frequency differ by 0.03, 0.15 and 0.15 eV, and their root mean square by 11%.", "These figures fail our check of the slopes at some points, where the interpolated ones are about 6% too shallow."]}, "run_times": {"this_property": ["r²SCAN single point with band energies, 2 runs (6 atoms, 405 k-points): 12 s (bands at 64 k-points) and 19 s (bands at 150 k-points) on 4 vCPUs (Intel Xeon).", "r²SCAN single point with band energies, 8 runs (6 atoms, 405 k-points): from 4 s (bands at 320 k-points) to 20 s (bands at 864 k-points) on 16 vCPUs, summing to 70 s.", "BoltzTraP2, band interpolation and Boltzmann transport, 5 runs (6 atoms, 6 bands): from 4 s (64 irreducible k-points) to 35 s (2,112 irreducible k-points) on 4 vCPUs, summing to 61 s.", "Together these used 25 vCPU-minutes."]}}